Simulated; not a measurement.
{"formula": "KSe3", "space_group": "C2", "property": "spin–orbit splittings at the band edges", "method": {"name": "r²SCAN with spin–orbit coupling", "program": "dft", "known_error": "In our tests on 11 semiconductors with no atom heavier than tellurium, r²SCAN's split-off energies were typically 5% under the measured ones (in Carrier and Wei, arXiv:cond-mat/0403409), while its gaps are usually too narrow, and its spin splittings have had only one test against measurement (Sakano et al., arXiv:1205.3005)."}, "notes": ["The bands, and so the gap, were made self-consistent with spin–orbit coupling, with no atom moved.", "Coordinates of k are in the reciprocal axes of the conventional cell."], "caution": "Some of these results are doubtful; see the notes after them.", "structure": {"cell": {"a": 11.207, "b": 5.376, "c": 8.107, "beta": 95.52}, "sites": [["K", "4c", 0.0728, 0, 0.2547], ["Se", "4c", 0.1349, 0.5089, 0.7045], ["Se", "4c", 0.1113, 0.4958, -0.0078], ["Se", "4c", 0.1966, 0.91, 0.6355]], "relaxed_in": "r²SCAN+rVV10", "starting_structure": "a calculated one from the Materials Project"}, "values": {"r²SCAN_gap_without_the_coupling_eV": 0.67, "r²SCAN_gap_with_the_coupling_eV": 0.63, "valence_top_at": "zone-boundary point k = (1, 0, −0.5)", "conduction_bottom_at": "near k = (1, 0.17, −0.5)", "valence_spin_splitting_meV": 0, "valence_spin_splitting_coefficient_α_eV_Å": 0.12, "conduction_spin_splitting_meV": 56}, "ground_state": {"method": "r²SCAN+rVV10", "program": "dft", "energy_above_hull_meV_per_atom": 67, "magnetic_order": "none"}, "notes_on_the_results": {"notes": ["r²SCAN's gap with the coupling, 0.63 eV, is well under HSE06's with spin–orbit coupling, 1.13, which can make the spin splittings many times too large.", "Without the coupling, neither edge is a threefold level that lies clear of the other bands, so no split-off energy is given.", "Spins at the valence edge: the band's two branches lie within 1 meV of each other. Near the zone-boundary point k = (1, 0, −0.5) they part by 2αk, with a linear coefficient α of 0.12 eV Å along [0 1 0], under 0.05 along [1 0 0], and next to nothing at right angles to both. The spins keep mostly to one axis, along [0 1 0]. Their component along it makes up 90% of their squared length, with each direction of k weighted by its splitting squared. Rashba's pattern makes up 0% of the spins' squared length, with the same weights.", "Spins at the conduction edge: the band's two branches lie 56 meV apart. The edge lies 0.195 Å⁻¹ from the zone-boundary point k = (1, 0, −0.5), where time reversal makes them meet, and 73 meV lower than the band there. That is more than the splitting, so the edge has been moved by something else, and no linear coefficient describes it. Close to that point the band's branches part by 2αk, with α of 0.16 eV Å along [0 1 0] and next to nothing across it, which doesn't count as the edge's.", "The remaining notes are on the crystal's structure and ground state.", "The crystal's relaxation moved far from the starting structure.", "Another structure of this formula, one built by analogy with a form of KS₃, in space group P2_1/c, lies 55 meV per atom below the crystal.", "At its size, the gap in r²SCAN+rVV10 is typically 20 to 40% too narrow, by our tests, and can be under half the real one."]}, "run_times": {"this_property": ["r²SCAN single point, 2 runs (8 atoms): 9 s (50 k-points) and 19 s (180 k-points) on 4 vCPUs (AMD EPYC).", "r²SCAN single point with band energies (8 atoms, 96 k-points, bands at 156 k-points): 16 s on 16 vCPUs (AMD EPYC).", "r²SCAN single point with band energies (8 atoms, 96 k-points, bands at 14 k-points): 18 s on 4 vCPUs (AMD EPYC).", "r²SCAN+SOC single point with band energies (8 atoms, 72 k-points, with a search for the band edges over many further k-points): 42 s on 16 vCPUs (AMD EPYC).", "Together these used 19 vCPU-minutes."]}}